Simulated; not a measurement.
{"formula": "RuAs2", "space_group": "Pnnm", "property": "relaxed structure and formation energy", "method": {"name": "r²SCAN", "program": "dft", "known_error": "On compounds other than oxides and halides in our tests, it missed measured formation enthalpies by 0.06 eV per atom and volumes by 1.6% on average. Its competing phases and elements may have used any of our builds. Put on one zero, their energies agreed within 0.13 meV per atom in nine of ten, but about one magnetic run in fifty ended in another state."}, "notes": ["A learned potential took the relaxation's first steps, and DFT finished it. No distortion of lower symmetry was looked for, except any that an order of spins or orbitals brings, so the crystal may be unstable against one.", "The hull is built from a list of measured and predicted phases of these elements, in the same method. Most of those were relaxed by a learned potential and then loosely by DFT, which in a few left the potential's cell as it was.", "In our tests the cohesive energies of 22 transition metals missed by 0.4 eV per atom on average, and a compound carries its elements' errors in proportion.", "The formation energy is relative to hcp Ru and black As (not its usual form).", "Our list of phases has no other structure of this formula, so none was compared."], "caution": "Some of these results are doubtful; see the notes after them.", "structure": {"cell": {"a": 5.435, "b": 6.202, "c": 3.001}, "sites": [["Ru", "2a", 0, 0, 0], ["As", "4g", 0.1708, 0.3668, 0]], "relaxed_in": "r²SCAN", "before_relaxation": {"source": "a measured one from the Crystallography Open Database", "space_group": "Pnnm", "cell": {"a": 5.428, "b": 6.183, "c": 2.968}, "sites": [["Ru", "2a", 0, 0, 0], ["As", "4g", 0.17, 0.3666, 0]]}}, "values": {"formation_energy_eV_per_atom": -0.451, "energy_above_hull_meV_per_atom": 0, "cohesive_energy_eV_per_atom": 4.46, "band_gap_eV": 0.57, "gap_is_direct": false, "least_direct_gap_eV": 0.95, "density_g_per_cm3": 8.24, "volume_Å3_per_atom": 16.86, "magnetic_order": "none", "dimensions_of_bonding": 3, "is_polar": false, "nearest_neighbours_Å": {"Ru–As": 2.46}, "neighbours": {"Ru": "6 As (2 at 2.46 and 4 at 2.48 Å) and 2 Ru at 3.00 Å [RuAs₆ octahedron, angles 75 to 105°]", "As": "3 Ru (1 at 2.46 and 2 at 2.48 Å) and 1 As at 2.49 Å"}, "lowest_mixture_of_other_formulas": [{"formula": "Ru2As3", "space_group": "C2/m", "share_of_atoms": 0.556, "formation_energy_eV_per_atom": -0.314, "structure_is_by_analogy": true}, {"formula": "RuAs3", "space_group": "P-1", "share_of_atoms": 0.444, "formation_energy_eV_per_atom": -0.311, "structure_is_by_analogy": true}], "energy_above_that_mixture_meV_per_atom": -139}, "measured": ["Measured at an unlisted temperature: a = 5.428 Å, b = 6.183 Å and c = 2.968 Å (Acta Chemica Scandinavica A 31, 253, 1977; COD 9009914). The relaxed volume is 1.6% larger. In the measured cell, the relaxed fractional coordinates put every atom within 0.01 Å of its measured place.", "The measured band gap is 0.69 eV, an indirect gap, at an unstated temperature, from temperature-dependent resistivity, on a polycrystal, taken here to be of the form with space group Pnnm (Fischer et al., Physical Chemistry Chemical Physics, 2018).", "The measured thermal conductivity of the lattice is 16 W/(m K), at room temperature, on a dense polycrystal (Fischer et al., Physical Chemistry Chemical Physics, 2018).", "A measured gap includes the effects of vibrations and of spin–orbit coupling, which usually narrow it, and an optical one is lower again by the exciton's binding. Where the gap is indirect, a value that isn't said to be direct or indirect may be the lowest direct gap.", "Measured: band gap 0.69 eV (powder, temperature-dependent resistivity).", "Measured: density 8.25 g/cm³ (anduoite (marcasite type)).", "Measured: density 8.364 g/cm³ (loellingite, 298 K).", "Measured: volume 16.61 Å³/atom (diffraction)."], "notes_on_the_results": {"notes": ["With a gap as narrow as this crystal's, r²SCAN can put the wrong valley lowest, as it does in Ge.", "Through its 6 As, Ru shares edges with 2 Ru, and corners with 8 Ru (Ru–As–Ru 126°).", "The relaxed crystal is itself among the listed phases, one from the Materials Project, and the Materials Project or the COD lists a sample in its space group.", "No moments survive from a start with parallel spins.", "The band gap is indirect, from a point near k = (0.5, 0.5, 0.16) to a point near k = (0, 0, 0.25). The least direct gap lies at a point near k = (0, 0.24, 0.25). Here k is in the reciprocal axes of the conventional cell.", "At its size, the gap in r²SCAN is typically 20 to 40% too narrow, by our tests, and can be under half the real one."]}, "run_times": {"relaxation_and_ground_state": ["r²SCAN single point, 3 runs (6 atoms): from 5 s (90 k-points, spin-polarised) to 6 s (360 k-points) on 4 vCPUs (AMD EPYC), summing to 17 s.", "r²SCAN relaxation (6 atoms, 168 k-points, 6 steps): 7 s on 4 vCPUs (AMD EPYC).", "r²SCAN single point with band energies, 4 runs (6 atoms, 224 k-points): from 5 s (bands at 50 k-points) to 9 s (bands at 228 k-points) on 4 vCPUs (AMD EPYC), summing to 24 s.", "Together these used 3.2 vCPU-minutes."]}}